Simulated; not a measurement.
{"formula": "Ba8RhAs3Br4", "space_group": "R-3m", "property": "spin–orbit splittings at the band edges", "method": {"name": "r²SCAN with spin–orbit coupling", "program": "dft", "known_error": "In our tests on 11 semiconductors with no atom heavier than tellurium, r²SCAN's split-off energies were typically 5% under the measured ones (in Carrier and Wei, arXiv:cond-mat/0403409), while its gaps are usually too narrow, and its spin splittings have had only one test against measurement (Sakano et al., arXiv:1205.3005)."}, "notes": ["The bands, and so the gap, were made self-consistent with spin–orbit coupling, with no atom moved.", "The crystal has an inversion, which with time reversal keeps every level twofold, so no band's spins are split.", "The remaining notes are on the crystal's structure and ground state.", "In our tests on compounds of Rh, Ir, Pd, Pt or Au with oxygen or a halogen, the gap in r²SCAN+rVV10 was typically 30 to 50% narrower than HSE06's, which may itself be too wide."], "structure": {"cell": {"a": 9.37, "c": 23.418}, "sites": [["Ba", "6c", 0, 0, 0.2593], ["Ba", "18h", 0.162, 0.838, 0.0714], ["Rh", "3a", 0, 0, 0], ["As", "9e", 0.5, 0, 0], ["Br", "3b", 0, 0, 0.5], ["Br", "9d", 0.5, 0, 0.5]], "relaxed_in": "r²SCAN+rVV10", "starting_structure": "a calculated one from the Alexandria database"}, "values": {"r²SCAN_gap_without_the_coupling_eV": 1.72, "r²SCAN_gap_with_the_coupling_eV": 1.67, "valence_top_at": "Γ", "conduction_bottom_at": "Γ", "valence_spin_splitting_meV": 0, "valence_spin_splitting_coefficient_α_eV_Å": 0, "conduction_spin_splitting_meV": 0, "conduction_spin_splitting_coefficient_α_eV_Å": 0}, "ground_state": {"method": "r²SCAN+rVV10", "program": "dft", "energy_above_hull_meV_per_atom": 0, "magnetic_order": "none"}, "notes_on_the_results": {"notes": ["Without the coupling, the conduction edge at Γ has three levels within 49 meV. With it, the second pair of levels there lies 12 meV higher than the first, and the third 63 meV higher. The closest fit to one threefold level has a split-off energy of 29 meV. That doesn't count as a value, since unrelated levels can fit so small an energy by chance.", "Without the coupling, the valence edge isn't a threefold level that lies clear of the other bands, so it gets no split-off energy."]}, "run_times": {"this_property": ["r²SCAN single point, 2 runs (16 atoms): 15 s (16 k-points) and 26 s (4×4×4 k-mesh) on 4 vCPUs (Intel Xeon).", "r²SCAN single point with band energies, 2 runs (16 atoms, 16 k-points): 15 s (bands at 26 k-points) and 16 s (bands at 28 k-points) on 16 vCPUs (Intel Xeon).", "r²SCAN+SOC single point with band energies (16 atoms, 16 k-points, with a search for the band edges over many further k-points): 10 s on 16 vCPUs (AMD EPYC).", "Together these used 14 vCPU-minutes."]}}